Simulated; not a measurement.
{"formula": "Ba2Mg3In4Ga", "space_group": "P-4m2", "property": "electric field gradients and quadrupole couplings", "method": {"name": "r²SCAN", "program": "dft", "known_error": "In our tests on 74 crystals, 83 quadrupole couplings of various elements lay typically 10% from the measured ones, and within 25% four times in five, though small ones can be far off."}, "notes": ["The gradients are for atoms at rest. Vzz is the tensor's principal value of largest size. A coupling is the size of eQVzz/h, for the isotope's tabulated quadrupole moment Q (Stone, IAEA, INDC(NDS)-0833, 2021). A site's number counts its element's sites in the structure's order.", "Spin–orbit coupling is left out, which can move the gradients at and beside In. In our tests it moved some heavy elements' by next to nothing, and Bi's in Bi₂Se₃ by over half."], "values": {"sites": {"Ba": {"Vzz_1e21_V_per_m2": -3.75, "asymmetry": 0.77, "isotope": "137Ba", "quadrupole_coupling_size_MHz": 21.4, "highest_NQR_line_MHz": 11.7}, "Mg1": {"Vzz_1e21_V_per_m2": -1.0, "asymmetry": 0.0, "isotope": "25Mg", "quadrupole_coupling_size_MHz": 4.81, "highest_NQR_line_MHz": 1.44}, "Mg2": {"Vzz_1e21_V_per_m2": -0.4, "asymmetry": 0.34, "isotope": "25Mg", "quadrupole_coupling_size_MHz": 1.91, "highest_NQR_line_MHz": 0.561}, "In1": {"Vzz_1e21_V_per_m2": -12.0, "asymmetry": 0.0, "isotope": "115In", "quadrupole_coupling_size_MHz": 224, "highest_NQR_line_MHz": 37.4}, "In2": {"Vzz_1e21_V_per_m2": -11.8, "asymmetry": 0.0, "isotope": "115In", "quadrupole_coupling_size_MHz": 220, "highest_NQR_line_MHz": 36.6}, "In3": {"Vzz_1e21_V_per_m2": 6.0, "asymmetry": 0.35, "isotope": "115In", "quadrupole_coupling_size_MHz": 112, "highest_NQR_line_MHz": 18.5}, "Ga": {"Vzz_1e21_V_per_m2": -1.97, "asymmetry": 0.0, "Vzz_axis": "along c", "isotope": "69Ga", "quadrupole_coupling_size_MHz": 8.15, "highest_NQR_line_MHz": 4.08}}}, "structure": {"cell": {"a": 4.812, "c": 12.36}, "sites": [["Ba", "2g", 0, 0.5, 0.2404], ["Mg", "1a", 0, 0, 0], ["Mg", "2g", 0, 0.5, 0.6373], ["In", "1c", 0.5, 0.5, 0.5], ["In", "1d", 0, 0, 0.5], ["In", "2g", 0, 0.5, 0.8702], ["Ga", "1b", 0.5, 0.5, 0]], "relaxed_in": "r²SCAN", "starting_structure": "a calculated one from the Alexandria database"}, "ground_state": {"method": "r²SCAN", "program": "dft", "energy_above_hull_meV_per_atom": 64, "magnetic_order": "none"}, "notes_on_the_results": {"notes": ["By Löwdin's projections, Ga's p orbital along the axis of Vzz holds 0.74 electrons, and the two across it 0.76 each on average. These counts move charge from anions to cations, so they compare only between sites with like neighbours, and to about 0.03 electron. In our tests an imbalance of under 0.2 electron followed the gradient poorly.", "At Ba, Mg1, Mg2, In1, In2 and In3, a coarser mesh of k-points may change the gradient by up to a quarter, or by 0.04 × 10²¹ V/m² where it is small."]}, "run_times": {"this_property": ["r²SCAN single point with electric field gradients, 2 runs (10 atoms): 14 s (726 k-points) and 25 s (1,440 k-points) on 16 vCPUs (AMD EPYC).", "r²SCAN single point (10 atoms, 300 k-points): 38 s on 4 vCPUs (AMD EPYC).", "Together these used 13 vCPU-minutes."]}}